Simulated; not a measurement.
{"formula": "BaPb3O4", "space_group": "P-62c", "property": "Bader charges", "method": {"name": "r²SCAN, with Bader's analysis of the density", "program": "our DFT code", "known_error": "In our tests on over 100 crystals, our DFT code's and VASP's mean charges of an element differed by 0.01 e in the median, and by about 0.3 e at most, in perchlorates, where our DFT code's match a calculation with all the electrons."}, "notes": ["Sites are numbered by element in the order of the structure's list, and are given only where an element's atoms differ by 0.05 e or more.", "A Bader charge is not an oxidation state: in a salt it's usually smaller, and in an alloy it also counts how the atoms share the space.", "Our own script averages the atoms' charges, and gives any maximum of the density on a bond between two like atoms of a non-metal or metalloid to those atoms.", "The values leave out spin–orbit coupling.", "The remaining notes are on the crystal's structure and ground state.", "The gap in r²SCAN is typically 20 to 30% too narrow, by our tests."], "structure": {"cell": {"a": 7.892, "c": 6.233}, "sites": [["Ba", "2c", "1/3", "2/3", 0.25], ["Pb", "6h", 0.3458, 0.1653, 0.25], ["O", "2d", "2/3", "1/3", 0.25], ["O", "6g", 0.3959, 0, 0]], "relaxed_in": "r²SCAN", "starting_structure": "a calculated one from the Materials Project"}, "values": {"mean_charges_e": {"Ba": 1.59, "Pb": 1.15, "O": -1.26}, "charges_of_unlike_sites_e": {"O1": -1.22, "O2": -1.27}, "mean_basin_volumes_Å3": {"Ba": 25.3, "Pb": 27.8, "O": 14.8}}, "ground_state": {"method": "r²SCAN", "program": "our DFT code", "energy_above_hull_meV_per_atom": 0, "magnetic_order": "none"}, "run_times": {"this_property": ["Our DFT code, r²SCAN single point with Bader charges (16 atoms, 150 k-points): 53 s on 4 vCPUs (Intel Xeon)."]}}